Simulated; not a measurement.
{"formula": "Zr2Co2Al", "space_group": "P4/mbm", "property": "Bader charges", "method": {"name": "r²SCAN, with Bader's analysis of the density", "program": "our DFT code", "known_error": "In our tests on over 100 crystals, our DFT code's and VASP's mean charges of an element differed by 0.01 e in the median, and by about 0.3 e at most, in perchlorates, where our DFT code's match a calculation with all the electrons."}, "notes": ["A Bader charge is not an oxidation state: in a salt it's usually smaller, and in an alloy it also counts how the atoms share the space.", "Our own script averages the atoms' charges, and gives any maximum of the density on a bond between two like atoms of a non-metal or metalloid to those atoms.", "Electrons between the atoms, as in an electride, count as an atom's unless the density has a maximum there.", "The remaining notes are on the crystal's structure and ground state.", "r²SCAN puts the magnetic metals Cr, Fe and Co too low in energy beside many of their compounds, so one that has been made can seem unstable, most of all where that element is among its competing phases.", "r²SCAN can give a metal moments that are too large, or that the real one lacks, and can choose the wrong order."], "caution": "The crystal's structure or ground state is in some doubt; see the notes after the results.", "structure": {"cell": {"a": 7.031, "c": 3.324}, "sites": [["Zr", "4g", 0.1792, 0.6792, 0], ["Co", "4h", 0.3808, 0.8808, 0.5], ["Al", "2b", 0, 0, 0.5]], "relaxed_in": "r²SCAN", "starting_structure": "a calculated one from the Alexandria database"}, "values": {"mean_charges_e": {"Zr": 1.39, "Co": -1.37, "Al": -0.04}, "mean_basin_volumes_Å3": {"Zr": 14.4, "Co": 18.0, "Al": 17.5}}, "ground_state": {"method": "r²SCAN", "program": "our DFT code", "energy_above_hull_meV_per_atom": 81, "magnetic_order": "antiferromagnetic"}, "notes_on_the_results": {"notes": ["The remaining notes are on the crystal's structure and ground state.", "Another structure of this formula, one from OQMD in space group Immm, lies 14 meV per atom below the crystal."]}, "run_times": {"this_property": ["Our DFT code, r²SCAN single point with Bader charges (10 atoms, 500 k-points, spin-polarised): 43 s on 16 vCPUs (Intel Xeon)."]}}